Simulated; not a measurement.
{"formula": "BaAu5Ga3", "space_group": "Cmcm", "property": "orbital make-up of the electronic states", "method": {"name": "r²SCAN, with Löwdin's projections of the states", "program": "our DFT code", "known_error": "In our tests on 61 crystals, our DFT code and VASP agreed within 0.05 eV on a centre and 1 point on a share nine times in ten, but another choice of orbitals often changes a share by 10 to 60% of itself, and typically moves a centre by 0.1 eV, or by 0.3 for an early metal's d and 0.7 for a metal's p."}, "notes": ["Our DFT code projects the states on free atoms' orbitals, made orthogonal by Löwdin's method, and our own script averages over energy, so counts and shares are approximate.", "A shell's centre is the mean energy of the middle 80% of its filled states, over all its element's atoms, and its marks are the means around their 10% and 90% points. Its count includes its share of the bonds, so a formally empty shell has one too.", "Energies are from the Fermi level, and states are counted down to −12 eV, or −17 for Ba 5p, Ga 4s and Ga 4p. A shell may have gaps between its marks, so its centre is a mean and needn't be a level. Weight in a distant band can pull a mark far out, and the centre too.", "Densities of states are of both spins, and are converged to about 5%, except beside narrow peaks and in dips. Those at the Fermi level are averaged over about 0.1 eV, so beside a steep edge they take in its tail.", "The rest of the states lies in shells that aren't named, such as most elements' outer s, or in no orbital, as between the atoms. Most metals' empty p shells aren't projected on, so their neighbours' counts and shares take in part of that weight.", "The empty d shell of Ba is projected on for the shares, and not for the counts.", "The d shell of Ba is wide enough to take in part of the neighbours' states, so its weight at the Fermi level can be too high.", "These states are calculated without spin–orbit coupling, which would split Au 5d and Ba 5p."], "structure": {"cell": {"a": 4.149, "b": 13.463, "c": 13.519}, "sites": [["Ba", "4c", 0, 0.1663, 0.25], ["Au", "4a", 0, 0, 0], ["Au", "8f", 0, 0.1983, 0.5803], ["Au", "8f", 0, 0.4673, 0.1496], ["Ga", "4c", 0, 0.888, 0.25], ["Ga", "8f", 0, 0.3767, 0.5318]], "relaxed_in": "r²SCAN", "starting_structure": "a calculated one from the Alexandria database"}, "values": {"filled_shells": {"Ba 5p": {"electrons_per_atom": 6.0, "centre_eV": -13.85, "lower_mark_eV": -14.0, "upper_mark_eV": -13.5}, "Au 5d": {"electrons_per_atom": 9.6, "centre_eV": -4.87, "lower_mark_eV": -6.4, "upper_mark_eV": -3.4}, "Ga 4s": {"electrons_per_atom": 1.5, "centre_eV": -6.51, "lower_mark_eV": -9.3, "upper_mark_eV": -1.3}, "Ga 4p": {"electrons_per_atom": 2.5, "centre_eV": -3.51, "lower_mark_eV": -7.3, "upper_mark_eV": -0.5}}, "states_at_the_fermi_level_per_eV_per_atom": 0.34, "mean_states_per_eV_per_atom_in_ranges_from_the_fermi_level": {"−1.5 to 0 eV": 0.35, "−0.3 to 0 eV": 0.36, "0 to 0.3 eV": 0.33, "0 to 1.5 eV": 0.32}, "shares_at_the_fermi_level_percent": {"Ga 4p": 48, "Au 5d": 15, "Ba 5d": 13, "Ga 4s": 8, "the rest": 15}, "states_at_the_fermi_level_per_eV_per_atom_of_its_element": {"Ba 5d": 0.4, "Au 5d": 0.093, "Ga 4s": 0.08, "Ga 4p": 0.49}}, "ground_state": {"method": "r²SCAN", "program": "our DFT code", "energy_above_hull_meV_per_atom": 25, "magnetic_order": "none"}, "notes_on_the_results": {"notes": ["Within 1.5 eV of the Fermi level the density of states, per eV and atom and averaged over about 0.1 eV, is highest (0.38) at −0.80 eV. Within 1.5 eV of the Fermi level it is lowest (0.29) at +0.45 eV."]}, "run_times": {"this_property": ["Our DFT code, r²SCAN single point with density of states, 2 runs (18 atoms, 243 k-points, 1,445-point k-mesh for the density of states): 2.0 to 2.3 min each on 16 vCPUs (Intel Xeon).", "Of these, the runs added for the analysis of the shells (methods run: r²SCAN) used 33 vCPU-minutes.", "Of these, the runs added for the analysis of the Fermi level (methods run: r²SCAN) used 37 vCPU-minutes.", "A calculation may also rest on runs that weren't added for it."]}}